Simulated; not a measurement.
{"formula": "V4Co2N", "space_group": "Fd-3m", "property": "relaxed structure and formation energy", "method": {"name": "r²SCAN", "program": "dft", "known_error": "On magnetic metals in our tests, it missed measured formation enthalpies by 0.08 eV per atom and volumes by 2% on average. Its competing phases and elements may have used one too. Put on one zero, their energies agreed within 0.13 meV per atom in nine of ten, but about one magnetic run in fifty ended in another state."}, "notes": ["A learned potential took the relaxation's first steps, and DFT finished it. No distortion of lower symmetry was looked for, except any that an order of spins or orbitals brings, so the crystal may be unstable against one.", "The hull is built from a list of measured and predicted phases of these elements, in the same method. Most of those were relaxed by a learned potential and then loosely by DFT, which in a few left the potential's cell as it was.", "In our tests the cohesive energies of 22 transition metals missed by 0.4 eV per atom on average, and a compound carries its elements' errors in proportion.", "The states at the Fermi level are averaged over about 0.1 eV.", "A label such as V1 counts that element's sites, in the structure's order.", "The formation energy is relative to bcc V, ferromagnetic fcc Co (lower in r²SCAN than its usual form) and N₂ molecules.", "Our list of phases has no other structure of this formula, so none was compared.", "r²SCAN can give a metal moments that are too large, or that the real one lacks, and can choose the wrong order."], "values": {"formation_energy_eV_per_atom": -0.554, "energy_above_hull_meV_per_atom": 3, "cohesive_energy_eV_per_atom": 5.26, "band_gap_eV": 0.0, "states_at_fermi_level_per_eV_per_atom": 0.7, "unenhanced_sommerfeld_coefficient_mJ_per_K2_per_mol_of_atoms": 1.66, "density_g_per_cm3": 7.13, "volume_Å3_per_atom": 11.17, "magnetic_order": "ferromagnetic", "kind_of_order_is_decided_in_this_method": true, "net_moment_μB_per_formula_unit": 3.38, "dimensions_of_bonding": 3, "is_polar": false, "nearest_neighbours_Å": {"V–N": 2.01, "V–Co": 2.33}, "neighbours": {"V1": "6 Co at 2.33 Å and 6 V at 2.79 Å [icosahedron]", "V2": "2 N at 2.01 Å (142° apart), 4 Co (2 at 2.55 and 2 at 2.80 Å) and 10 V (2 at 2.79, 4 at 2.83 and 4 at 2.87 Å)", "Co": "9 V (3 at 2.33, 3 at 2.55 and 3 at 2.80 Å) and 3 Co at 2.54 Å", "N": "6 V at 2.01 Å [NV₆ octahedron]"}, "lowest_mixture_of_other_formulas": [{"formula": "VCo", "space_group": "Pm-3m", "share_of_atoms": 0.571, "formation_energy_eV_per_atom": -0.155, "structure_is_from": "the Materials Project"}, {"formula": "V2N", "space_group": "P-31m", "share_of_atoms": 0.429, "formation_energy_eV_per_atom": -1.094, "structure_is_from": "the Materials Project"}], "energy_above_that_mixture_meV_per_atom": 3}, "structure": {"origin_choice": 2, "cell": {"a": 10.775}, "sites": [["V", "16c", 0, 0, 0], ["V", "48f", 0.4396, 0.125, 0.125], ["Co", "32e", 0.2083, 0.2083, 0.2083], ["N", "16d", 0.5, 0.5, 0.5]], "relaxed_in": "r²SCAN", "before_relaxation": {"source": "a calculated one from the Materials Project", "space_group": "Fd-3m", "origin_choice": 2, "cell": {"a": 10.816}, "sites": [["V", "16c", 0, 0, 0], ["V", "48f", 0.4414, 0.125, 0.125], ["Co", "32e", 0.2096, 0.2096, 0.2096], ["N", "16d", 0.5, 0.5, 0.5]]}}, "notes_on_the_results": {"notes": ["The relaxed crystal is itself among the listed phases, one from the Materials Project, and the Materials Project or the COD lists a sample in its space group."]}, "run_times": {"relaxation_and_ground_state": ["The learned potential PET-OMat, first guess at the structure, which DFT may not use (28 atoms): 7 s on 4 vCPUs (Intel Xeon).", "r²SCAN single point, 2 runs (28 atoms): 14 s (5×5×5 k-mesh, light settings) and 22 s (3×3×3 k-mesh, spin-polarised) on 4 vCPUs (AMD EPYC).", "r²SCAN single point, 9 runs (spin-polarised): from 10 s (28 atoms, 5×5×5 k-mesh, light settings) to 2.5 min (56 atoms, 256 k-points) on 16 vCPUs (AMD EPYC), summing to 5.7 min.", "r²SCAN relaxation, 2 runs (spin-polarised): 22 s (28 atoms, 5×5×5 k-mesh, 6 steps) and 70 s (56 atoms, 64 k-points, 5 steps) on 16 vCPUs (AMD EPYC).", "r²SCAN single point, 5 runs (28 atoms, 5×5×5 k-mesh, spin-polarised, light settings): 25 s to 3.3 min each on 16 vCPUs (AMD EPYC), summing to 6.2 min.", "r²SCAN single point (56 atoms, 108 k-points, spin-polarised, light settings): 13 min on 32 vCPUs (AMD EPYC).", "r²SCAN single point, with its SCF unconverged (56 atoms, 108 k-points, spin-polarised, light settings): 9.3 min on 16 vCPUs (AMD EPYC).", "r²SCAN single point with band energies (28 atoms, 8×8×8 k-mesh, bands at 47 k-points, spin-polarised): 68 s on 16 vCPUs (AMD EPYC).", "Together these used 14 vCPU-hours."]}}